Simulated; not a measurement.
{"formula": "FePdSi", "space_group": "P4/nmm", "property": "electric field gradients and quadrupole couplings", "method": {"name": "r²SCAN", "program": "our DFT code", "known_error": "In our tests on 74 crystals, none a known magnet or with a U, 83 quadrupole couplings lay typically 10% from the measured ones, but small ones can be far off, and in four salts with nearly degenerate d orbitals Fe's Mössbauer splittings were mostly 1.6 to 3 times too large."}, "notes": ["The gradients are for atoms at rest. Vzz is the tensor's principal value of largest size. A coupling is the size of eQVzz/h, for the isotope's tabulated quadrupole moment Q (Stone, IAEA, INDC(NDS)-0833, 2021).", "The gradient at Pd is what is left of large parts that cancel. In our repeats of gradients over 0.3 × 10²¹ V/m² that passed our other checks, our DFT code's and VASP's sizes differed by over a quarter at 3 of 36 sites of Pd and 12 of 55 of Pt.", "The gradients are those of the magnetic state, whose order, uneven filling of the orbitals or slight distortion can give a site a gradient or an asymmetry that the structure's symmetry forbids. Where it makes a site's atoms differ, the largest is given. An NQR line leaves out the hyperfine field of that order, which would split it.", "The remaining notes are on the crystal's structure and ground state.", "r²SCAN puts the magnetic metals Cr, Fe and Co too low in energy beside many of their compounds, so one that has been made can seem unstable, most of all where that element is among its competing phases.", "r²SCAN can give a metal moments that are too large, or that the real one lacks, and can choose the wrong order."], "caution": "Some of these results are doubtful; see the notes after them.", "values": {"sites": {"Fe": {"Vzz_1e21_V_per_m2": 3.89, "asymmetry": 0.0}, "Pd": {"Vzz_1e21_V_per_m2": -5.65, "asymmetry": 0.0, "Vzz_axis": "along c (towards a neighbouring Si)", "isotope": "105Pd", "quadrupole_coupling_size_MHz": 90.2, "highest_NQR_line_MHz": 27.0}, "Si": {"Vzz_1e21_V_per_m2": -1.06, "asymmetry": 0.0}}}, "structure": {"origin_choice": 2, "cell": {"a": 3.526, "c": 6.272}, "sites": [["Fe", "2a", 0.75, 0.25, 0], ["Pd", "2c", 0.25, 0.25, 0.3655], ["Si", "2c", 0.25, 0.25, 0.7478]], "relaxed_in": "r²SCAN", "starting_structure": "a calculated one from the Alexandria database"}, "ground_state": {"method": "r²SCAN", "program": "our DFT code", "energy_above_hull_meV_per_atom": 85, "magnetic_order": "ferromagnetic"}, "notes_on_the_results": {"notes": ["By Löwdin's projections, Pd's d orbitals hold 9.28 electrons, and dxy + dx²−y² − (dxz + dyz)/2 − dz² is +0.02, with z along the axis of Vzz. These counts move charge from anions to cations, so they compare only between sites with like neighbours, and to about 0.03 electron. A positive imbalance makes Vzz more positive, but uneven p orbitals, which aren't counted, often outweigh it.", "At Fe and Si, a coarser mesh of k-points may change the gradient by up to a quarter, or by 0.04 × 10²¹ V/m² where it is small."]}, "run_times": {"this_property": ["Our DFT code, r²SCAN single point with electric field gradients, 2 runs (6 atoms, spin-polarised): 19 s (2,268 k-points) and 39 s (5,054 k-points) on 16 vCPUs (AMD EPYC).", "Our DFT code, r²SCAN single point (6 atoms, 1,152 k-points, spin-polarised): 70 s on 4 vCPUs (Intel Xeon).", "Together these used 20 vCPU-minutes."]}}